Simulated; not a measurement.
{"formula": "RbFeCl4", "space_group": "Pnma", "property": "effective masses", "method": {"name": "r²SCAN+U+rVV10 without spin–orbit coupling or phonons, as the bare bands' conductivity masses, averaged over each edge's carriers at 300 K", "program": "The DFT code and BoltzTraP2 26.3.1"}, "notes": ["A carrier's mass is the harmonic mean over directions.", "The distance to the next band is the least at one k-point, among the states within 0.1 eV of the edge.", "The moments are held in their order, which a real crystal may have lost at 300 K. Another order, even of nearly the same energy, can halve or double a heavy mass.", "Values are capped at 50 mₑ. A heavier mass is only rough, and the interpolation's noise can make it far too light.", "These masses can depend strongly on the U, and with the same U two codes differed by a quarter in one of our tests. Real carriers in such a crystal may hop as small polarons, which are left out.", "The remaining notes are on the crystal's structure and ground state.", "In our tests on five chlorides and bromides, the gap in r²SCAN with a U was up to 1.5 eV too narrow.", "r²SCAN+U+rVV10 can choose the wrong magnetic order, or give one to a crystal that really has none."], "caution": "Some of these results are doubtful; see the notes after them.", "structure": {"cell": {"a": 10.958, "b": 7.025, "c": 9.267}, "sites": [["Rb", "4c", 0.1848, 0.25, 0.1882], ["Fe", "4c", 0.0682, 0.25, 0.6886], ["Cl", "4c", 0.2364, 0.25, 0.5585], ["Cl", "4c", 0.4005, 0.25, 0.9421], ["Cl", "8d", 0.0739, -0.0021, 0.8303]], "relaxed_in": "r²SCAN+U+rVV10 (U = 2.5 eV on Fe)", "starting_structure": "a measured one from the Crystallography Open Database"}, "values": {"electron_mass_mₑ": "over 50", "electron_masses_by_direction_mₑ": {"along b": 34, "along a": "over 50", "along c": "over 50"}, "electron_density_of_states_mass_mₑ": 27, "effective_density_of_conduction_states_at_300_K_per_cm3": 3.5e+21, "conduction_bottom_at": "Γ", "distance_to_the_next_conduction_band_of_its_spin_eV": 0.0, "hole_mass_mₑ": 2.2, "hole_masses_by_direction_mₑ": {"along b": 0.82, "along a": 8.6, "along c": "over 50"}, "hole_density_of_states_mass_mₑ": 4.7, "effective_density_of_valence_states_at_300_K_per_cm3": 2.5e+20, "valence_top_at": "Γ", "distance_to_the_next_valence_band_of_its_spin_eV": 0.0}, "ground_state": {"method": "r²SCAN+U+rVV10", "program": "dft", "energy_above_hull_meV_per_atom": 0, "magnetic_order": "antiferromagnetic"}, "notes_on_the_results": {"notes": ["Electrons, whose edge lies at Γ: 34.2 mₑ along b, 96 along a and 160 along c, with a harmonic mean of 65. Their density-of-states mass, with all bands and valleys, is 26.8 mₑ. At the edge's own wavevector, the next band of its spin lies 0.01 eV higher. Among the states within 0.1 eV of the edge, that vertical distance falls to zero.", "Holes, whose edge lies at Γ: 0.82 mₑ along b, 8.60 along a and over 54 along c, with a harmonic mean of 2.21. Their density-of-states mass, with all bands and valleys, is 4.69 mₑ. At the edge's own wavevector, the next band of its spin lies 0.11 eV lower. Among the states within 0.1 eV of the edge, that vertical distance falls to zero.", "The remaining notes are on the crystal's structure and ground state.", "An atom of Fe has a shortest bond of 2.20 Å, against 2.04 in the starting structure."], "on_the_method": {"known_error": "We have no test on magnets or on bands as narrow as its electrons', whose masses depend strongly on the functional and the U, and whose real carriers often hop as small polarons."}}, "run_times": {"this_property": ["r²SCAN+U+rVV10 single point with band energies, 5 runs (24 atoms, 60 k-points, spin-polarised): from 76 s (bands at 24 k-points) to 4.7 min (bands at 320 k-points) on 16 vCPUs (AMD EPYC), summing to 18 min.", "BoltzTraP2, band interpolation and Boltzmann transport (24 atoms, 42 bands, 375 irreducible k-points): 12 s on 4 vCPUs (AMD EPYC).", "Together these used 4.9 vCPU-hours."]}}